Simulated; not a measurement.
{"formula": "Ca2Pd15Ag2", "space_group": "R-3m", "property": "relaxed structure and formation energy", "method": {"name": "r²SCAN", "program": "dft", "known_error": "On alloys and other crystals with few anions or none in our tests, it missed measured formation enthalpies by 0.05 eV per atom and volumes by 1.5% on average. Its competing phases and elements may have used any of our builds. Put on one zero, their energies agreed within 0.13 meV per atom in nine of ten, but about one magnetic run in fifty ended in another state."}, "notes": ["A learned potential took the relaxation's first steps, and DFT finished it. No distortion of lower symmetry was looked for, except any that an order of spins or orbitals brings, so the crystal may be unstable against one.", "The hull is built from a list of measured and predicted phases of these elements, in the same method. Most of those were relaxed by a learned potential and then loosely by DFT, which in a few left the potential's cell as it was.", "In our tests the cohesive energies of 22 transition metals missed by 0.4 eV per atom on average, and a compound carries its elements' errors in proportion.", "The states at the Fermi level are averaged over about 0.1 eV.", "A label such as Pd1 counts that element's sites, in the structure's order.", "The formation energy is relative to fcc Ca, fcc Pd (ferromagnetic in r²SCAN, unlike the real metal; the moments lower that metal by about 10 meV per Pd atom) and fcc Ag.", "Our list of phases has no other structure of this formula, so none was compared."], "structure": {"cell": {"a": 9.136, "c": 13.457}, "sites": [["Ca", "6c", 0, 0, 0.3436], ["Pd", "9d", 0.5, 0, 0.5], ["Pd", "18f", 0.3073, 0, 0], ["Pd", "18h", 0.1645, 0.8355, 0.4896], ["Ag", "6c", 0, 0, 0.0997]], "relaxed_in": "r²SCAN", "before_relaxation": {"source": "a calculated one from the Alexandria database", "space_group": "R-3m", "cell": {"a": 9.221, "c": 13.604}, "sites": [["Ca", "6c", 0, 0, 0.3428], ["Pd", "9d", 0.5, 0, 0.5], ["Pd", "18f", 0.3086, 0, 0], ["Pd", "18h", 0.1645, 0.8355, 0.4899], ["Ag", "6c", 0, 0, 0.0998]]}}, "values": {"formation_energy_eV_per_atom": -0.234, "energy_above_hull_meV_per_atom": 23, "cohesive_energy_eV_per_atom": 3.99, "band_gap_eV": 0.0, "states_at_fermi_level_per_eV_per_atom": 1.0, "unenhanced_sommerfeld_coefficient_mJ_per_K2_per_mol_of_atoms": 2.36, "density_g_per_cm3": 9.69, "volume_Å3_per_atom": 17.07, "magnetic_order": "none", "dimensions_of_bonding": 3, "is_polar": false, "nearest_neighbours_Å": {"Pd–Pd": 2.62, "Ag–Ag": 2.68, "Ca–Pd": 3.17}, "neighbours": {"Ca": "18 Pd at 3.17 to 3.55 Å and 1 Ag at 3.28 Å", "Pd1": "8 Pd (4 at 2.65 and 4 at 2.66 Å), 2 Ag at 2.79 Å and 2 Ca at 3.55 Å [icosahedron]", "Pd2": "8 Pd at 2.65 to 2.81 Å, 2 Ag at 3.11 Å and 2 Ca at 3.17 Å", "Pd3": "8 Pd at 2.62 to 2.78 Å, 1 Ag at 2.87 Å and 3 Ca (1 at 3.26, 1 at 3.44 and 1 at 3.49 Å) [distorted icosahedron]", "Ag": "1 Ag at 2.68 Å, 12 Pd (3 at 2.79, 3 at 2.87 and 6 at 3.11 Å) and 1 Ca at 3.28 Å"}, "lowest_mixture_of_other_formulas": [{"formula": "CaPd3", "space_group": "R-3m", "share_of_atoms": 0.421, "formation_energy_eV_per_atom": -0.571, "structure_is_by_analogy": true}, {"formula": "Pd", "share_of_atoms": 0.368}, {"formula": "PdAg", "space_group": "R-3m", "share_of_atoms": 0.21, "formation_energy_eV_per_atom": -0.076, "structure_is_from": "the Materials Project"}], "energy_above_that_mixture_meV_per_atom": 23}, "notes_on_the_results": {"notes": ["No lower state came from starting with parallel or opposed spins."]}, "run_times": {"relaxation_and_ground_state": ["The learned potential PET-MAD, first guess at the structure, which DFT may not use (19 atoms): 11 s on 4 vCPUs (AMD EPYC).", "r²SCAN single point, 2 runs (19 atoms): 25 s (108 k-points, light settings) and 37 s (32 k-points, spin-polarised) on 4 vCPUs (Intel Xeon).", "r²SCAN single point, 9 runs (19 atoms): from 10 s to 94 s (both of those: 108 k-points, spin-polarised, light settings) on 16 vCPUs (Intel Xeon), summing to 3.9 min.", "r²SCAN relaxation (19 atoms, 112 k-points, 4 steps): 19 s on 16 vCPUs (Intel Xeon).", "r²SCAN single point with band energies (19 atoms, 175 k-points, bands at 95 k-points): 37 s on 16 vCPUs (Intel Xeon).", "Together these used 83 vCPU-minutes."]}}